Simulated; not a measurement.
{"formula": "Cs2PbUS4", "space_group": "P2/m", "property": "relaxed structure and formation energy", "method": {"name": "r²SCAN+rVV10", "program": "dft", "known_error": "On compounds of Pa to Cm in our tests, with or without rVV10, it missed over 50 measured formation enthalpies by 0.07 to 0.08 eV per atom and 147 volumes by 2.2% on average. Its competing phases and elements may have used any of our builds. Put on one zero, their energies agreed within 0.13 meV per atom in nine of ten, but about one magnetic run in fifty ended in another state."}, "notes": ["A learned potential took the relaxation's first steps, and DFT finished it. No distortion of lower symmetry was looked for, except any that an order of spins or orbitals brings, so the crystal may be unstable against one.", "The values with spin–orbit coupling rest on a further run, with no atom moved and the spins started along c. All the others leave it out. With Pa to Cm we haven't tested the coupling's effect on the formation energy against measurement, and it can differ much between functionals and between programs.", "The hull is built from a list of measured and predicted phases of these elements, in the same method. Most of those were relaxed by a learned potential and then loosely by DFT, which in a few left the potential's cell as it was.", "In our tests the cohesive energies of Th to Cm missed by up to 1 eV per atom.", "Without spin–orbit coupling, which lowers free atoms of Tl, Pb, Bi and Po, the cohesive energy is too high.", "A label such as Cs1 counts that element's sites, in the structure's order.", "The formation energy is relative to bcc Cs, fcc Pb, α-U and orthorhombic S₈.", "Our list of phases has no other structure of this formula, so none was compared.", "A partly filled 5f shell has several states in r²SCAN, and a calculation can end in one that is up to 0.1 eV per atom above the lowest, with another gap and another ranking of the magnetic orders.", "The moments on uranium are the spins alone, without the orbital moment, which opposes the spin and is usually as large or larger. The real moments on uranium, and their order, may be quite different, or they may vanish.", "Uranium has no stable isotope, so this crystal is radioactive.", "Its gap is called direct or indirect in the zone of the magnetic cell, which is twice as large as the crystal's primitive cell and folds its bands. r²SCAN puts the filled 5f levels of uranium too high and the empty ones too low, so the real gap may be much wider than r²SCAN's.", "With spin–orbit coupling a gap in r²SCAN+rVV10 is usually too narrow, so it needn't be nearer the real one than the gap without.", "r²SCAN+rVV10 can choose the wrong magnetic order, or give one to a crystal that really has none."], "caution": "Some of these results are doubtful; see the notes after them.", "values": {"formation_energy_eV_per_atom": -1.471, "energy_above_hull_meV_per_atom": 0, "cohesive_energy_eV_per_atom": 4.34, "band_gap_eV": 0.72, "gap_is_direct": false, "least_direct_gap_eV": 0.98, "density_g_per_cm3": 5.67, "volume_Å3_per_atom": 30.74, "magnetic_order": "antiferromagnetic", "kind_of_order_is_decided_in_this_method": false, "net_moment_μB_per_formula_unit": 0.0, "formation_energy_with_spin_orbit_eV_per_atom": -1.438, "band_gap_with_spin_orbit_eV": 0.51, "dimensions_of_bonding": 3, "is_polar": false, "nearest_neighbours_Å": {"U–S": 2.67, "Pb–S": 2.96, "Cs–S": 3.39}, "neighbours": {"Cs1": "6 S (4 at 3.56 and 2 at 3.63 Å) [CsS₆ octahedron, angles 73 to 107°]", "Cs2": "6 S (2 at 3.39 and 4 at 3.41 Å)", "Pb": "6 S (4 at 2.96 and 2 at 2.97 Å) [PbS₆ octahedron, angles 80 to 100°]", "U": "6 S (2 at 2.67 and 4 at 2.79 Å) [US₆ octahedron, angles 82 to 98°]", "S1": "1 U at 2.67 Å, 2 Pb at 2.96 Å and 3 Cs (2 at 3.41 and 1 at 3.63 Å)", "S2": "2 U at 2.79 Å, 1 Pb at 2.97 Å and 3 Cs (1 at 3.39 and 2 at 3.56 Å)"}, "lowest_mixture_of_other_formulas": [{"formula": "Cs3Pb2US6", "space_group": "C2/m", "share_of_atoms": 0.6, "formation_energy_eV_per_atom": -1.347, "structure_is_from": "Alexandria"}, {"formula": "Cs2U2S5", "space_group": "Cmce", "share_of_atoms": 0.225, "formation_energy_eV_per_atom": -1.762, "structure_is_from": "Alexandria"}, {"formula": "Cs2US3", "space_group": "C2/m", "share_of_atoms": 0.15, "formation_energy_eV_per_atom": -1.681, "structure_is_by_analogy": true}, {"formula": "Pb", "share_of_atoms": 0.025}], "energy_above_that_mixture_meV_per_atom": -14}, "structure": {"cell": {"a": 7.349, "b": 4.211, "c": 8.295, "beta": 106.66}, "sites": [["Cs", "1a", 0, 0, 0], ["Cs", "1e", 0.5, 0.5, 0], ["Pb", "1f", 0, 0.5, 0.5], ["U", "1g", 0.5, 0, 0.5], ["S", "2m", 0.2592, 0, 0.6881], ["S", "2n", 0.2916, 0.5, 0.3158]], "relaxed_in": "r²SCAN+rVV10", "before_relaxation": {"source": "a calculated one from the Alexandria database", "space_group": "P2/m", "cell": {"a": 7.458, "b": 4.235, "c": 8.344, "beta": 106.7}, "sites": [["Cs", "1a", 0, 0, 0], ["Cs", "1e", 0.5, 0.5, 0], ["Pb", "1f", 0, 0.5, 0.5], ["U", "1g", 0.5, 0, 0.5], ["S", "2m", 0.2609, 0, 0.6863], ["S", "2n", 0.2956, 0.5, 0.3189]]}}, "notes_on_the_results": {"notes": ["Through its 6 S, Pb shares edges with 2 Pb and 4 U. Through its 6 S, U shares edges with 4 Pb and 2 U. That count leaves out Cs.", "The relaxed crystal is itself among the listed phases, one from Alexandria.", "The magnetic order is undecided, since the lowest states are too close to rank with confidence.", "The gap depends on the order: in r²SCAN+rVV10 and on the same k-points, another state, with a net moment of 2.0 μB per formula unit, has a gap that is 0.05 eV narrower.", "Spin–orbit coupling changes the gap by at most a third, and on average narrows the direct gaps by under a third of the least one, so the bands are taken not to be inverted by it.", "A run with spin–orbit coupling can settle in several states, so it was started both afresh and from the saved density of a run without the coupling. The start from the density gives the values with the coupling, since it ended 21 meV per uranium atom below the fresh start, which had a gap of 0.67 eV. These starts can't rule out a still lower state. Each run that read the density was on the DFT code, and its time includes a repeat of the run that saved it."]}, "run_times": {"relaxation_and_ground_state": ["The learned potential PET-OMat, first guess at the structure, which DFT may not use (8 atoms): 9 s on 4 vCPUs (AMD EPYC).", "r²SCAN+rVV10 single point, 6 runs (8 atoms): from 12 s (80 k-points, light settings) to 40 s (80 k-points, spin-polarised, light settings) on 4 vCPUs (Intel Xeon), summing to 2.9 min.", "r²SCAN+rVV10 single point, 10 runs (spin-polarised): from 9 s (8 atoms, 192 k-points) to 35 s (32 atoms, 24 k-points, light settings) on 16 vCPUs, summing to 3.1 min.", "r²SCAN+rVV10 relaxation, 4 runs (spin-polarised): from 29 s (8 atoms, 168 k-points, 2 steps) to 73 s (8 atoms, 80 k-points, 7 steps) on 16 vCPUs (AMD EPYC), summing to 3.0 min.", "r²SCAN+rVV10 single point with band energies, 3 runs (16 atoms, spin-polarised): from 16 s (80 k-points, bands at 25 k-points) to 23 s (80 k-points, bands at 109 k-points) on 16 vCPUs, summing to 56 s.", "r²SCAN+rVV10+SOC single point with band energies, 2 runs (16 atoms, 24 k-points): 23 s (bands at 12 k-points) and 74 s (with a search for the band edges over many further k-points) on 16 vCPUs.", "r²SCAN+rVV10+SOC single point with band energies, 2 runs (16 atoms, 24 k-points): 19 min (bands at 12 k-points) and 78 min (with a search for the band edges over many further k-points) on 4 vCPUs (Intel Xeon).", "Together these used 9.0 vCPU-hours."]}}